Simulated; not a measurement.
{"property": "XPS core-level shifts at a defect", "host": "monoclinic HfO₂", "formula": "HfO2", "space_group": "P2_1/c", "defect": "Sn on a site of Hf next to a vacancy of O", "symbol": "Sn_Hf–v_O(+2)", "charge": 2, "series": ["Core-level shifts of Sn in monoclinic HfO₂", "Core-level shifts of the host's atoms around a guest on a site of Hf next to a vacancy of O in monoclinic HfO₂"], "method": "Every value is calculated by DFT, and not measured, in the plane-wave PAW program VASP 6.6.1. The cell has 144 sites, on a lattice from r²SCAN in our DFT code, with one mean-value k-point, a cutoff of 410 eV and the PAW files Hf_sv_GW, O and Sn_d. The start is the lowest state of this charge in an earlier search of many sites, shapes and spins, in r²SCAN and HSE06. Its relaxation is in the meta-GGA r²SCAN, as a closed shell. That state's bonds, charges and core levels are used to choose at most three atoms, within 5.5 Å of the defect. On that structure, r²SCAN, the screened hybrid HSE06 and the GGA PBEsol give each one's binding energy as the difference of two total energies (ΔSCF), without and with a whole core hole. Its electron leaves the cell, the valence electrons relax, and the atoms and the other core electrons are held. The hole has no spin, and there is no spin–orbit coupling. Such an energy holds a constant of the PAW file, so only its shift is given, from a reference in the same supercell. Our own code aligns each cell with the perfect one by its far atoms' core levels, and takes out the potential of a charged defect's images, as Kumagai and Oba's point charges (Phys. Rev. B 89, 195205) in the crystal's calculated static permittivity. Bader charges are from critic2, with the smooth valence density summed in the whole density's basins, so they can differ from all-electron ones. The warm-ups start from neutral atoms' density, which in a charged cell draws a harmless warning from VASP's mixer (BRMIX).", "definitions": "A positive shift is to a higher binding energy. It's that between two peaks of one sample, with one Fermi level, in the limit of few defects. A defect that moves the Fermi level also moves all the peaks together, which isn't counted. A charged defect's own potential is counted, with no screening by free carriers or by a nearby defect of the other sign. The initial-state part is from the Kohn–Sham core level in the ground state, and the screening part is the rest, which is negative where the electrons screen the hole better than at the reference. The final state is the one that an SCF with a closed shell reached, and there are no satellites, widths or intensities. Few atoms lie beside a dilute defect, so a shift doesn't show that its peak could be seen. A small v is a vacancy.", "lab_check": "This method missed its lab check, whose mark was a mean miss of 25%. On 36 shifts of a host's atom with one or two known bonds changed, r²SCAN's mean miss was 0.63 eV, or 56% of the measured shifts' mean size (59% in HSE06 and 52% in PBEsol). Of the 34 that were measured at 0.3 eV or more, it gave 33 the right sign and 1 almost no shift, but it gave the smaller shift of Si–H in silicon the wrong sign. All are lines of O, C, Si, Ge or As, so no metal's line was checked, and none was measured at a lone defect in a bulk crystal. They are of the same bond at a surface, at an interface or in a film, where its strain, screening and charge differ. Our shift was too large in 13 of the 14 where our defect was charged (mostly O–H), and too small in 15 of the 22 where it was neutral. On 6 shifts between two forms of a guest, mostly in heavily doped or implanted samples, r²SCAN's mean miss was 2.55 eV (89%), with every sign right. Most of that miss is from two shifts in SiO₂ between forms of opposite charge, which it made about 2.5 times too large.", "known_error": "In our tests in r²SCAN, a cell about twice as large moved 35 shifts at 16 charged defects by a mean 0.02 eV (1.5% of their mean size) and at most 0.08, and 12 shifts at 6 neutral ones by a mean 0.04 eV (6%) and at most 0.15, at a deep defect in silicon. A cutoff of 600 eV with harder PAW files for the light elements moved 20 shifts by a mean 0.01 eV (0.7%). Like atoms' core levels in the perfect cells differ by up to 0.04 eV, and mostly by under 0.01, so a shift of under 0.1 eV means little. Searching 61 defects again, with three times the random moves, found a lower state at 7 of their 183 stable charges (4%).", "notes": ["In our tests on a few gas molecules, this PAW file for Hf, with its frozen core, made Hf 4f shifts from the HfO₂ molecule's line about 0.3 eV (19%) larger than all-electron ΔSCF's in PySCF."], "lines": [{"line": "Sn 3d", "atom": "Sn1", "which": "the defect's own Sn", "neighbours_in_r²SCAN": "6 O at 2.02 to 2.15 Å", "Bader_charge_in_r²SCAN_e": 2.5, "against": "the line of Sn_Hf(0) in the same crystal", "shift_eV": {"r²SCAN": 0.62, "HSE06": 0.65, "PBEsol": 0.61}, "agreement_between_methods": "The three methods agree on the sign. They span 0.04 eV, or 6% of their mean size.", "parts_in_r²SCAN_eV": {"initial_state": 0.62, "screening": 0.0}, "alignment_and_images_included_in_r²SCAN_eV": 0.34, "reference_sites_in_r²SCAN": [{"neighbours": "7 O at 2.04 to 2.39 Å", "Bader_charge_e": 2.56}]}, {"line": "O 1s", "atom": "O6", "which": "the O whose bonds the defect changes most, or one of several such, which is on or near a site of its own, 2.1 Å from the nearest part of the defect", "neighbours_in_r²SCAN": "3 Hf at 2.08 to 2.41 Å and 1 Sn at 2.13 Å", "Bader_charge_in_r²SCAN_e": -1.34, "against": "the line of O on the same kind of site in the perfect crystal", "shift_eV": {"r²SCAN": 0.9, "HSE06": 0.92, "PBEsol": 0.82}, "shift_from_the_mean_line_of_all_its_sites_eV": {"r²SCAN": 1.15, "HSE06": 1.18, "PBEsol": 1.06}, "agreement_between_methods": "The three methods agree on the sign. They span 0.10 eV, or 11% of their mean size.", "parts_in_r²SCAN_eV": {"initial_state": 1.1, "screening": -0.2}, "alignment_and_images_included_in_r²SCAN_eV": 0.35, "reference_sites_in_r²SCAN": [{"is_this_atom's": true, "share": 0.5, "neighbours": "4 Hf at 2.14 to 2.25 Å", "Bader_charge_e": -1.35, "shift_from_the_mean_eV": 0.24}, {"share": 0.5, "neighbours": "3 Hf at 2.04 to 2.14 Å", "Bader_charge_e": -1.29, "shift_from_the_mean_eV": -0.24}]}, {"line": "Hf 4f", "atom": "Hf8", "which": "the Hf whose bonds the defect changes most, or one of several such, which is on or near a site of its own, 2.3 Å from the nearest part of the defect", "neighbours_in_r²SCAN": "6 O at 2.03 to 2.19 Å", "Bader_charge_in_r²SCAN_e": 2.59, "against": "the line of Hf in the perfect crystal", "shift_eV": {"r²SCAN": 0.61, "HSE06": 0.64, "PBEsol": 0.6}, "agreement_between_methods": "The three methods agree on the sign. They span 0.04 eV, or 6% of their mean size.", "parts_in_r²SCAN_eV": {"initial_state": 0.6, "screening": 0.01}, "alignment_and_images_included_in_r²SCAN_eV": 0.34, "reference_sites_in_r²SCAN": [{"neighbours": "7 O at 2.04 to 2.25 Å", "Bader_charge_e": 2.65}]}], "structure_in_r²SCAN": {"shape": "One Sn lies on a 7-fold site of Hf, with 6 O at 2.02 to 2.15 Å. A 3-fold site of O is empty, 2.26 Å from the Sn. The empty site of O is of kind 2 of 2, which has 3 Hf at 2.04 to 2.14 Å in the perfect crystal.", "largest_force_eV_per_Å": 0.03, "triplet_above_the_closed_shell_at_this_structure_and_k_point_eV": 4.0, "nearest_and_most_shifted_atoms": {"columns": "atom, x, y and z (Å from the defect's middle), Bader charge (e), and initial-state shift (eV; Hf 4f, O 1s and Sn 3d) from its own site in the perfect crystal, or for one of the defect's own atoms from its reference", "rows": ["Sn1 -0.637 -0.840 0.402 +2.50 +0.62", "O2 1.224 -1.628 0.479 -1.29 +0.77", "O3 -1.629 -2.247 1.540 -1.34 +0.69", "O4 0.297 0.162 1.960 -1.29 +0.82", "O5 -1.246 -2.154 -1.086 -1.33 +0.64", "O6 -1.286 0.407 -1.195 -1.34 +1.10", "O7 -2.145 0.402 1.294 -1.34 +0.38", "Hf8 2.580 2.015 -0.086 +2.59 +0.60", "Hf9 -0.119 1.592 -2.447 +2.62 +0.49", "O10 1.602 2.499 -1.887 -1.31 +0.74", "O11 1.160 3.280 0.621 -1.30 +0.52", "O12 1.068 0.016 -2.962 -1.30 +0.42", "O13 -1.138 3.040 -1.131 -1.35 +0.39", "O14 3.032 0.493 1.269 -1.35 +0.49", "O15 3.419 0.405 -1.315 -1.35 +0.41", "Hf16 1.944 -1.066 2.459 +2.66 +0.48", "O17 3.977 3.078 -1.096 -1.32 +0.71"]}, "references": {"Sn_Hf(0)": "One Sn lies on a 7-fold site of Hf, with 7 O at 2.04 to 2.39 Å."}, "primitive_cell_Å": ["5.1136 0.0000 -0.0068", "0.0000 5.1816 0.0000", "-0.8647 0.0000 5.2237"], "supercell_matrix": [[-1, 2, -1], [1, 2, 1], [2, -1, -1]], "nearest_image_Å": 12.4}, "run_times": ["r²SCAN relaxation in VASP, with core levels and a triplet's single point, 2 runs (143 to 144 atoms): 880 to 1,025 s each on 16 vCPUs (AMD EPYC, Intel Xeon).", "r²SCAN relaxation of the perfect cell in VASP, with core levels and Bader charges (144 atoms): 341 s on 16 vCPUs (AMD EPYC).", "r²SCAN single point in VASP, and its Bader charges in critic2, 3 runs (143 to 144 atoms): 191 to 274 s each on 16 vCPUs (AMD EPYC).", "r²SCAN single points without a core hole and with each, in VASP, from a semilocal warm-up, 4 runs (143 to 144 atoms): 508 to 891 s each on 16 vCPUs (AMD EPYC).", "HSE06 single point without a core hole, in VASP, from a semilocal warm-up, 3 runs (143 to 144 atoms): 1,096 to 2,748 s each on 16 vCPUs (AMD EPYC, Intel Xeon).", "HSE06 single point with a core hole, in VASP, from a semilocal warm-up, 7 runs (143 to 144 atoms): 1,254 to 2,258 s each on 16 vCPUs (AMD EPYC, Intel Xeon).", "PBEsol single points without a core hole and with each, in VASP, from a semilocal warm-up, 4 runs (143 to 144 atoms): 199 to 549 s each on 16 vCPUs (AMD EPYC).", "PBEsol single point without a core hole, in VASP, from a semilocal warm-up (144 atoms): 222 s on 16 vCPUs (AMD EPYC)."]}